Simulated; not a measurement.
{"formula": "BaZnGaGe2", "space_group": "I-4m2", "property": "optical response and colour of a metal", "method": {"name": "r²SCAN", "program": "dft", "known_error": "In our tests on 21 metals, its reflectance near 633 nm missed the measured one by 4 percentage points in the median, but by 19 to 28 in copper, TiN and AuAl₂, and in an earlier test by 38 in VN."}, "notes": ["The spectrum is that of independent particles, without local fields or spin–orbit coupling. The free electrons' damping isn't calculated, but taken as 0.1 eV. The transitions between bands are smeared by 0.1 eV, and their lifetimes, which would smooth peaks and dips, are left out.", "A reflectance is a flat surface's at normal incidence, and the colour is that of its mirror reflection in daylight. They and ε are means over polarisations. The film is free-standing and has that mean ε, and the sunlight is AM1.5G. The sphere is far smaller than the wavelength, and a value for a range is a mean over photon energy.", "The lowest plasmon is taken as the first energy at which ε₁ rises through zero with an ε₂ under 2, or under 5 if that zero is sharp. The strongest peak of energy loss can lie far higher. Over 8 eV ε₁ often grazes zero, so the plasmon can be many eV wide, and another zero could have counted. Its energy hasn't been tested against measurement."], "structure": {"cell": {"a": 4.713, "c": 10.085}, "sites": [["Ba", "2a", 0, 0, 0], ["Zn", "2c", 0, 0.5, 0.25], ["Ga", "2d", 0, 0.5, 0.75], ["Ge", "4e", 0, 0, 0.372]], "relaxed_in": "r²SCAN", "starting_structure": "a calculated one from the Alexandria database"}, "values": {"unscreened_plasma_energy_of_free_electrons_eV": 4.23, "least_unscreened_plasma_energy_over_polarisations_eV": 2.02, "polarisation_of_plasmon_and_onset": "across c", "lowest_plasmon_eV": 12.43, "interband_onset_eV": null, "reflectance_percent": {"450 nm": 58, "550 nm": 61, "633 nm": 58, "650 nm": 57}, "permittivity_at_633_nm": {"ε1": 6.9, "ε2": 30}, "interband_ε2": {"0.5 eV": 13, "0.75 eV": 29, "1 eV": 32, "1.25 eV": 28, "1.5 eV": 24, "2 eV": 30, "3 eV": 19, "5 eV": 6.8}, "colour_CIELAB": {"L*": 82, "a*": -2, "b*": 1, "C*": 3}, "sunlight_absorbed_by_an_opaque_piece_percent": 41, "daylight_through_a_10_nm_film_percent": 15, "width_of_hyperbolic_range_eV": 0.13, "absorption_of_a_small_sphere_in_water_um2_per_um3": {"400 to 700 nm": 11, "700 to 1350 nm": 4.1}, "mean_interband_ε2_from_800_to_2500_nm": 27}, "ground_state": {"method": "r²SCAN", "program": "dft", "energy_above_hull_meV_per_atom": 65, "magnetic_order": "none"}, "notes_on_the_results": {"notes": ["The free electrons' plasma energy is 4.23 eV (5.0 across c and 2.0 along c). The plasmon is given for light polarised across c, where the crystal conducts best. That polarisation's ε₁ first rises through zero at 0.76 eV, but with an ε₂ of 41 that is too damped to count as a plasmon. The lowest zero that is sharp, or has little loss, is the plasmon at 12.43 eV.", "Up to 8 eV, the mean ε₂ of the transitions between bands has local peaks of 33 at 1.0 eV and 30 at 2.0 eV. For light polarised across c, the ε₂ of the transitions between bands is already over 1 at 0.3 eV, the lowest energy that is looked at, so no onset is given. A clear window, in which it stays under 1 just above the plasmon, is looked for only where the plasmon lies under 5 eV.", "At 633 nm, depending on the polarisation, it reflects 57% across c and 60% along c, a contrast of 3 points.", "The absorption of a small sphere of it in water has no strong, clear peak between 0.5 and 5 eV, but rises to 74 μm² per μm³ by 5 eV. The sphere's plasmon needs ε₁ near −3.5 and a small ε₂.", "From 0.39 eV to 0.52 eV the crystal is hyperbolic: ε₁ is negative for one polarisation and positive for another, and in both larger in size than ε₂. The loss matters least at 0.45 eV, where ε is −65 + 37i across c and 21 + 12i along c. Its lower end is set by the positive ε₁, and just beyond it ε is 13 + 13i along c. Its upper end is set by the negative ε₁, and just beyond it ε is −33 + 34i across c."]}, "run_times": {"this_property": ["r²SCAN single point with independent-particle optics (5 atoms, 600 k-points, 71 bands, k·p interpolation between the k-points): 63 s on 4 vCPUs (AMD EPYC)."]}}